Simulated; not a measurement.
{"material": "YGa6", "space_group": "P4/nbm (125)", "method": "Plane-wave PAW DFT in our DFT code, on a perfect, fully ordered crystal, which may really be disordered, or stable only at another pressure or temperature. The main method, r²SCAN, relaxed it at 0 K within its space group, and searched its primitive cell for a lower electronic or magnetic state. Its Fermi surface is in r²SCAN, PBEsol, LAK (the meta-GGA of Lebeda, Aschebrock and Kümmel), HSE06 and r²SCAN with spin–orbit coupling, all from that structure and any moments, with no further search. Spin–orbit coupling is left out unless it's named. The interpolated bands were cut into sheets at a row of energies, for a thermal mean at 295 K, and Chambers's formula was summed over the electrons' semiclassical orbits on them, without magnetic breakdown. Except in any section on phonons, the scattering isn't calculated. Every state is assumed to have either the same mean free path λ or the same relaxation time, whose size then cancels from the weak-field Hall coefficient. In r²SCAN, PBEsol, LAK, HSE06 and r²SCAN with spin–orbit coupling the sheets are the program's coarser ones, since the run with the usual ones failed. The Hall tensors for assumed scattering in r²SCAN, PBEsol, LAK, HSE06 and r²SCAN with spin–orbit coupling, at 295 K, and any bands' parts of them, come instead from further runs, in which our own code summed the weak-field limit of Chambers's formula over the sheets' triangles, with no orbits. Those sheets were cut at the usual accuracy, though in r²SCAN, PBEsol, LAK, HSE06 and r²SCAN with spin–orbit coupling without the program's optional refinement.", "definitions": "The Hall tensor R is that of E = (R B) × J, and is negative for electrons. Its mean is a third of its trace. The Hall density is 1/|eR|, from that mean, and counts the carriers only for a single round pocket. ρλ is the resistivity times an equal path, and its mean is that of the mean conductivity. The Hall mobility is the size of the mean R over the mean resistivity, so in an anisotropic metal it mixes directions. It's left out where the anisotropy is extreme, or puts it above the mobility for every choice of axes. The ballistic conductance is per area of the named plane. x lies along a, y in the plane of a and b, and z at right angles to both.", "tests": "Our tests, as shares of a Hall tensor's largest component (or of 0.5e-10 m³/C, if that is more), for assumed scattering: in the main method, finer meshes and sheets moved about 4,000 metals' tensors at 0 K by a median 0.3%, about one in 100 by over 10%, and the worst by 56%. Our own sum over the triangles stands in for the orbits where the usual sheets failed, where ρλ differs over tenfold between directions, or where the tensors at 0 and 295 K lie very far apart. In PBEsol, VASP with BoltzTraP2 repeated 131 cells of up to 8 atoms within a median 2.5% for equal paths and 5% for equal times, though a tenth were over about 20% off, and the worst 73%. The finer settings moved the mean transverse magnetoresistance at 100 T nm by a median 0.3% of itself and up to 20%, where it's over 0.001%. HSE06's k-mesh is twice as coarse as the others', and neither it nor the phonons' meshes were tested.", "lab_check": "Our Hall coefficients missed their lab check, which was fixed beforehand for equal paths. In 15 nonmagnetic compounds at room temperature, two of them silicides and none an aluminide, the main method's differed from the measured ones by a median 59%, with one sign wrong, and 5 of 14 elements' signs were wrong too. For equal times the compounds' differed by 57%, with no sign wrong. With the phonons' own scattering they differed by 39%, with no sign wrong, in the 14 that gave a value. Most of the measurements are of films or were read off figures, and three doubtful ones were left out. Other studies of three of our worst misses, which we looked for only afterwards, differ from those used by up to tenfold and lie nearer to ours, so these figures may overstate our errors up to twofold.", "doubts": ["Some of these results are doubtful; see the notes after them."], "with_the_phonons'_scattering": "Its phonons weren't calculated, so its stability is unchecked too.", "Hall_coefficient_at_295_K_for_assumed_scattering_1e-10_m3_C": {"r²SCAN": {"equal_mean_free_paths": {"field along a": -5.5, "field along c": 1.11, "mean": -3.3}, "equal_relaxation_times": {"field along a": -4.47, "field along c": 0.458, "mean": -2.82}}, "PBEsol": {"equal_mean_free_paths": {"field along a": -3.88, "field along c": 0.539, "mean": -2.41}, "equal_relaxation_times": {"field along a": -4.71, "field along c": -0.134, "mean": -3.18}}, "LAK": {"equal_mean_free_paths": {"field along a": -5.09, "field along c": 0.344, "mean": -3.28}, "equal_relaxation_times": {"field along a": -3.46, "field along c": 0.27, "mean": -2.22}}, "HSE06": {"equal_mean_free_paths": {"field along a": -5.13, "field along c": 0.582, "mean": -3.23}, "equal_relaxation_times": {"field along a": -3.35, "field along c": 0.405, "mean": -2.1}}, "r²SCAN with spin–orbit coupling": {"equal_mean_free_paths": {"field along a": -5.56, "field along c": 1.13, "mean": -3.33}, "equal_relaxation_times": {"field along a": -4.47, "field along c": 0.502, "mean": -2.81}}}, "its_mean_for_equal_paths": {"sign": "All 5 methods with a value have it negative, though they share that assumption.", "range_across_methods_1e-10_m3_C": 0.92, "as_percent_of_their_mean_size": 30.0}, "from_that_mean": {"r²SCAN": {"sign": "as of electrons", "Hall_density_1e22_per_cm3": 1.89, "Hall_density_per_atom": 0.357, "Hall_mobility_for_each_nm_of_path_cm2_V_s": 1.28}, "PBEsol": {"sign": "as of electrons", "Hall_density_1e22_per_cm3": 2.59, "Hall_density_per_atom": 0.489, "Hall_mobility_for_each_nm_of_path_cm2_V_s": 0.971}, "LAK": {"sign": "as of electrons", "Hall_density_1e22_per_cm3": 1.9, "Hall_density_per_atom": 0.359, "Hall_mobility_for_each_nm_of_path_cm2_V_s": 1.23}, "HSE06": {"sign": "as of electrons", "Hall_density_1e22_per_cm3": 1.93, "Hall_density_per_atom": 0.365, "Hall_mobility_for_each_nm_of_path_cm2_V_s": 1.23}, "r²SCAN with spin–orbit coupling": {"sign": "as of electrons", "Hall_density_1e22_per_cm3": 1.87, "Hall_density_per_atom": 0.353, "Hall_mobility_for_each_nm_of_path_cm2_V_s": 1.29}}, "by_band_in_r²SCAN_for_equal_paths": {"about": "The bands near the Fermi level, upwards in energy, but for those with next to no part. Two that a screw axis sticks together on a face of the zone count as one.", "bands": [{"percent_of_the_conductivity": 0.0, "part_of_the_mean_Hall_coefficient_1e-10_m3_C": 0.061}, {"percent_of_the_conductivity": 0.0, "part_of_the_mean_Hall_coefficient_1e-10_m3_C": 0.07}, {"percent_of_the_conductivity": 3.1, "part_of_the_mean_Hall_coefficient_1e-10_m3_C": 1.1}, {"percent_of_the_conductivity": 4.3, "part_of_the_mean_Hall_coefficient_1e-10_m3_C": 1.39}, {"percent_of_the_conductivity": 40.1, "part_of_the_mean_Hall_coefficient_1e-10_m3_C": 11.3}, {"percent_of_the_conductivity": 50.5, "part_of_the_mean_Hall_coefficient_1e-10_m3_C": -15.5}, {"percent_of_the_conductivity": 1.3, "part_of_the_mean_Hall_coefficient_1e-10_m3_C": -0.949}, {"percent_of_the_conductivity": 0.8, "part_of_the_mean_Hall_coefficient_1e-10_m3_C": -0.778}]}, "magnetoresistance": {"about": "The rise of the resistivity in a field, in % and to no finer than 0.001, for equal paths. It depends only on the field times the path. A mean is over fields and currents along x, y and z. These values have no lab check.", "transverse_mean": {"r²SCAN": {"100 T nm": 3.7, "1000 T nm": 100.0}, "PBEsol": {"100 T nm": 4.0, "1000 T nm": 110.0}, "LAK": {"100 T nm": 3.7, "1000 T nm": 100.0}, "HSE06": {"100 T nm": 3.7, "1000 T nm": 100.0}, "r²SCAN with spin–orbit coupling": {"100 T nm": 3.7, "1000 T nm": 100.0}}, "longitudinal_mean": {"r²SCAN": {"100 T nm": 0.59, "1000 T nm": 7.1}, "PBEsol": {"100 T nm": 0.6, "1000 T nm": 7.4}, "LAK": {"100 T nm": 0.55, "1000 T nm": 5.8}, "HSE06": {"100 T nm": 0.55, "1000 T nm": 6.1}, "r²SCAN with spin–orbit coupling": {"100 T nm": 0.57, "1000 T nm": 7.0}}, "in_r²SCAN_at_100_T_nm": {"field along x": {"current along x": 0.49, "current along y": 4.4, "current along z": 2.9}, "field along y": {"current along x": 4.4, "current along y": 0.49, "current along z": 2.9}, "field along z": {"current along x": 3.9, "current along y": 3.9, "current along z": 0.8}}}, "Fermi_surface": {"r²SCAN": {"rho_lambda_1e-16_ohm_m2": {"along a": 20.6, "along c": 52.4, "mean": 25.8}, "mean_speed_1e5_m_s": 10.9, "ballistic_conductance_1e15_S_m2": {"(001)": 0.198, "(100)": 0.308, "(110)": 0.353, "(101)": 0.278, "(111)": 0.318}}, "PBEsol": {"rho_lambda_1e-16_ohm_m2": {"along a": 20.1, "along c": 46.5, "mean": 24.8}, "mean_speed_1e5_m_s": 10.3, "ballistic_conductance_1e15_S_m2": {"(001)": 0.214, "(100)": 0.32, "(110)": 0.362, "(101)": 0.291, "(111)": 0.329}}, "LAK": {"rho_lambda_1e-16_ohm_m2": {"along a": 20.9, "along c": 57.9, "mean": 26.6}, "mean_speed_1e5_m_s": 11.2, "ballistic_conductance_1e15_S_m2": {"(001)": 0.185, "(100)": 0.301, "(110)": 0.347, "(101)": 0.269, "(111)": 0.311}}, "HSE06": {"rho_lambda_1e-16_ohm_m2": {"along a": 20.7, "along c": 55.4, "mean": 26.1}, "mean_speed_1e5_m_s": 11.9, "ballistic_conductance_1e15_S_m2": {"(001)": 0.191, "(100)": 0.306, "(110)": 0.351, "(101)": 0.274, "(111)": 0.315}}, "r²SCAN with spin–orbit coupling": {"rho_lambda_1e-16_ohm_m2": {"along a": 20.7, "along c": 52.4, "mean": 25.9}, "mean_speed_1e5_m_s": 10.9, "ballistic_conductance_1e15_S_m2": {"(001)": 0.198, "(100)": 0.307, "(110)": 0.352, "(101)": 0.277, "(111)": 0.317}}}, "at_0_K": {"Hall_coefficient_1e-10_m3_C": {"r²SCAN": {"equal_mean_free_paths": {"field along a": -5.87, "field along c": 1.03, "mean": -3.57}, "equal_relaxation_times": {"field along a": -4.54, "field along c": 0.385, "mean": -2.9}}}, "largest_change_of_a_component_with_finer_meshes_and_sheets_in_r²SCAN": {"equal_mean_free_paths": {"1e-10_m3_C": 0.005, "percent_of_the_largest_component": 0.1}, "equal_relaxation_times": {"1e-10_m3_C": 0.009, "percent_of_the_largest_component": 0.2}}}, "copper_calculated_likewise": {"Hall_coefficient_at_295_K_1e-10_m3_C": {"with_the_phonons'_scattering": {"r²SCAN": -0.399, "PBEsol": -0.389, "RPBE": -0.477}, "equal_mean_free_paths": {"r²SCAN": -0.357, "PBEsol": -0.358, "LAK": -0.35, "HSE06": -0.375}, "equal_relaxation_times": {"r²SCAN": -0.452, "PBEsol": -0.453, "LAK": -0.444, "HSE06": -0.472}}, "transverse_magnetoresistance_at_100_T_nm_percent": {"r²SCAN": 0.027, "PBEsol": 0.027, "LAK": 0.027, "HSE06": 0.028}}, "structure_in_r²SCAN": {"conventional_cell": {"lengths_A": [5.9319, 5.9319, 7.504], "angles_deg": [90.0, 90.0, 90.0]}, "primitive_vectors_A": [[5.9319, 0.0, 0.0], [0.0, 5.9319, 0.0], [0.0, 0.0, 7.504]], "fractional_sites": [["Y", 0.5, 0.0, 0.0], ["Y", 0.0, 0.5, 0.0], ["Ga", 0.0, 0.0, 0.1616], ["Ga", 0.0, 0.0, 0.8384], ["Ga", 0.5, 0.5, 0.8384], ["Ga", 0.5, 0.5, 0.1616], ["Ga", 0.8148, 0.6852, 0.3502], ["Ga", 0.1852, 0.3148, 0.3502], ["Ga", 0.3148, 0.8148, 0.3502], ["Ga", 0.6852, 0.1852, 0.3502], ["Ga", 0.1852, 0.6852, 0.6498], ["Ga", 0.8148, 0.3148, 0.6498], ["Ga", 0.6852, 0.8148, 0.6498], ["Ga", 0.3148, 0.1852, 0.6498]]}, "notes_on_the_results": {"doubts": ["In r²SCAN its bands' parts of the mean Hall coefficient for equal paths nearly cancel, so unequal scattering could change even its sign.", "In r²SCAN its ρλ differs 2.5-fold between directions, so a polycrystal's Hall coefficient can lie far from this mean."]}, "run_times": ["r²SCAN relaxation of the crystal, with a search for lower electronic states, in our DFT code (14 atoms): 323 s on 32 vCPUs (Intel Xeon).", "r²SCAN Fermi sheets at 295 K, with their orbits in a magnetic field, in our DFT code, in which at least one calculation stopped for want of memory: 70 s on 16 vCPUs (Intel Xeon).", "r²SCAN Fermi sheets at 295 K, with their orbits in a magnetic field, in our DFT code (14 atoms): 47 s on 16 vCPUs (AMD EPYC).", "r²SCAN Fermi sheets at 0 K, with their orbits in a magnetic field, in our DFT code, 2 runs (14 atoms): 36 to 42 s each on 16 vCPUs (AMD EPYC, AMD EPYC 9755).", "PBEsol Fermi sheets at 295 K, with their orbits in a magnetic field, in our DFT code, in which at least one calculation stopped for want of memory: 76 s on 16 vCPUs (AMD EPYC).", "PBEsol Fermi sheets at 295 K, with their orbits in a magnetic field, in our DFT code (14 atoms): 71 s on 16 vCPUs (Intel Xeon).", "LAK Fermi sheets at 295 K, with their orbits in a magnetic field, in our DFT code, in which at least one calculation stopped for want of memory: 175 s on 16 vCPUs (Intel Xeon).", "LAK Fermi sheets at 295 K, with their orbits in a magnetic field, in our DFT code (14 atoms): 43 s on 16 vCPUs (AMD EPYC).", "HSE06 Fermi sheets at 295 K, with their orbits in a magnetic field, in our DFT code, in which at least one calculation stopped for want of memory: 76 s on 16 vCPUs (AMD EPYC).", "HSE06 Fermi sheets at 295 K, with their orbits in a magnetic field, in our DFT code (14 atoms): 64 s on 16 vCPUs (Intel Xeon).", "r²SCAN with spin–orbit coupling Fermi sheets at 295 K, with their orbits in a magnetic field, in our DFT code, in which at least one calculation stopped for want of memory: 163 s on 16 vCPUs (Intel Xeon).", "r²SCAN with spin–orbit coupling Fermi sheets at 295 K, with their orbits in a magnetic field, in our DFT code (14 atoms): 85 s on 16 vCPUs (Intel Xeon).", "r²SCAN Fermi sheets at 295 K, for the sum over their triangles, in our DFT code (14 atoms): 86 s on 16 vCPUs (Intel Xeon).", "PBEsol Fermi sheets at 295 K, for the sum over their triangles, in our DFT code (14 atoms): 29 s on 16 vCPUs (AMD EPYC).", "LAK Fermi sheets at 295 K, for the sum over their triangles, in our DFT code (14 atoms): 29 s on 16 vCPUs (AMD EPYC).", "HSE06 Fermi sheets at 295 K, for the sum over their triangles, in our DFT code (14 atoms): 105 s on 16 vCPUs (Intel Xeon).", "r²SCAN with spin–orbit coupling Fermi sheets at 295 K, for the sum over their triangles, in our DFT code (14 atoms): 109 s on 16 vCPUs (AMD EPYC)."]}